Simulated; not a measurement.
{"formula": "RbC3O3", "space_group": "C2/m", "property": "elastic stiffness", "method": {"name": "r²SCAN, from the stresses under strains of about 1% with the atoms relaxed, at 0 K", "program": "dft", "known_error": "In our tests of r²SCAN on semiconductors and insulators without moments, the bulk modulus was typically 6% from the measured one (167 crystals), and the shear modulus 4%, mostly too high (57)."}, "notes": ["The constants are the independent ones, in Voigt's notation, with x along a and y in the plane of a and b.", "The first three moduli are a polycrystal's, as Hill's means of Reuss's and Voigt's bounds, and they give the sound speeds and the Debye temperature. The hydrostatic bulk modulus is a single crystal's, in the limit of zero pressure. The minimum conductivity is Cahill's estimate of what vibrations alone would carry in the same solid fully disordered, at high temperature, and isn't the crystal's.", "An elastically stable crystal can still have unstable vibrations.", "The remaining notes are on the crystal's structure and ground state.", "The gap in r²SCAN is typically 20 to 30% too narrow, by our tests."], "caution": "Some of these results are doubtful; see the notes after them.", "structure": {"cell": {"a": 12.476, "b": 8.4, "c": 3.765, "beta": 97.91}, "sites": [["Rb", "4i", 0.1621, 0, 0.5859], ["C", "4g", 0, 0.3232, 0], ["C", "8j", 0.0891, 0.4119, 0.8689], ["O", "4g", 0, 0.1754, 0], ["O", "8j", 0.1643, 0.3395, 0.7573]], "relaxed_in": "r²SCAN", "starting_structure": "a measured one from the Crystallography Open Database"}, "values": {"bulk_modulus_GPa": 24.9, "shear_modulus_GPa": 9.4, "young_modulus_GPa": 25.1, "poisson_ratio": 0.33, "elastically_stable": true, "elastic_constants_GPa": {"C11": 44.7, "C12": 25.7, "C13": 18.0, "C22": 96.8, "C23": 9.6, "C33": 22.8, "C44": 4.6, "C55": 12.3, "C66": 11.2, "C15": -11.5, "C25": -6.7, "C35": -2.2, "C46": -4.6}, "density_g_per_cm3": 2.88, "hydrostatic_bulk_modulus_GPa": 19.6, "bulk_modulus_bounds_GPa": [19.6, 30.1], "shear_modulus_bounds_GPa": [5.8, 13.0], "universal_anisotropy_index": 6.7, "bulk_over_shear_modulus": 2.64, "young_moduli_along_x_y_z_GPa": [20.6, 82.0, 14.9], "linear_compressibilities_along_x_y_z_per_TPa": [9.47, 5.53, 35.8], "longitudinal_sound_speed_km_per_s": 3.6, "transverse_sound_speed_km_per_s": 1.81, "mean_sound_speed_km_per_s": 2.03, "debye_temperature_K": 251, "minimum_lattice_thermal_conductivity_W_per_m_K": 0.69}, "ground_state": {"method": "r²SCAN", "program": "dft", "energy_above_hull_meV_per_atom": 264, "magnetic_order": "none"}, "notes_on_the_results": {"notes": ["The crystal is so anisotropic that its polycrystal's moduli are only a rough guide."]}, "run_times": {"this_property": ["r²SCAN relaxation in a fixed cell for the elastic constants, 5 runs (14 atoms, 96 k-points): from 13 s to 25 s (both of those: 4 steps) on 4 vCPUs, summing to 98 s.", "r²SCAN relaxation in a fixed cell for the elastic constants, 3 runs (14 atoms, 96 k-points): from 3 s (6 steps) to 3 s (5 steps) on one H100 GPU, summing to 10 s.", "r²SCAN relaxation in a fixed cell for the elastic constants (14 atoms, 96 k-points, 2 steps): 6 s on 16 vCPUs (Intel Xeon).", "Together these used 8.1 vCPU-minutes and 10 s of an H100."]}}